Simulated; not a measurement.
{"formula": "C17H18N2S2", "space_group": "P-1", "property": "band gap", "method": {"name": "HSE06, without phonons or spin–orbit coupling, but for the values that name the coupling", "program": "dft", "known_error": "In our tests on crystals of molecules or rare-gas atoms, HSE06's gap was 2 to 4.6 eV narrower than our G₀W₀'s and 3.8 narrower than one measured band gap, though 0.3 above one edge of absorption."}, "notes": ["HSE06's band edges were sought on its k-mesh, at points where the ground state's bands lie at or near their edges, and where its own levels pointed to a narrower gap. So a place that symmetry doesn't fix is usually taken from those bands, and is only rough.", "Coordinates of k are in the reciprocal axes of the conventional cell."], "structure": {"cell": {"a": 8.078, "b": 9.689, "c": 10.031, "alpha": 85.46, "beta": 78.06, "gamma": 83.04}, "sites": [["C", "2i", 0.0195, 0.1726, 0.2383], ["C", "2i", 0.0304, 0.1481, 0.3748], ["C", "2i", 0.0577, 0.2026, 0.0128], ["C", "2i", 0.1018, 0.79, 0.5299], ["C", "2i", 0.1166, 0.7407, 0.8026], ["C", "2i", 0.1398, 0.1984, 0.8683], ["C", "2i", 0.1503, 0.3241, 0.7896], ["C", "2i", 0.2069, 0.0737, 0.8075], ["C", "2i", 0.229, 0.3243, 0.6528], ["C", "2i", 0.2492, 0.4606, 0.1451], ["C", "2i", 0.2418, 0.7087, 0.5688], ["C", "2i", 0.2509, 0.6827, 0.7053], ["C", "2i", 0.2806, 0.5081, 0.277], ["C", "2i", 0.2852, 0.0744, 0.6702], ["C", "2i", 0.2994, 0.0646, 0.1058], ["C", "2i", 0.2975, 0.1996, 0.5929], ["C", "2i", 0.3082, 0.9202, 0.1766], ["H", "2i", 0.1367, 0.0863, 0.4077], ["H", "2i", 0.094, 0.804, 0.4231], ["H", "2i", 0.1, 0.4209, 0.8375], ["H", "2i", 0.1363, 0.4054, 0.1624], ["H", "2i", 0.1672, 0.5703, 0.3292], ["H", "2i", 0.198, 0.9756, 0.867], ["H", "2i", 0.2316, 0.5481, 0.0717], ["H", "2i", 0.2275, 0.8564, 0.138], ["H", "2i", 0.2368, 0.4225, 0.5932], ["H", "2i", 0.2675, 0.9236, 0.2869], ["H", "2i", 0.3082, 0.4188, 0.3457], ["H", "2i", 0.3355, 0.9763, 0.6245], ["H", "2i", 0.3433, 0.6642, 0.4906], ["H", "2i", 0.3511, 0.0577, -0.0028], ["H", "2i", 0.356, 0.6173, 0.7373], ["H", "2i", 0.3591, 0.2003, 0.4859], ["H", "2i", 0.3875, 0.5711, 0.2575], ["H", "2i", 0.4385, 0.8698, 0.1555], ["N", "2i", 0.0889, 0.7241, 0.943], ["N", "2i", 0.1283, 0.1338, 0.1181], ["S", "2i", 0.4281, 0.35, 0.0527], ["S", "2i", 0.4392, 0.1701, 0.1712]], "relaxed_in": "r²SCAN+rVV10", "starting_structure": "a measured one from the Crystallography Open Database"}, "values": {"band_gap_eV": 4.17, "gap_type": "indirect", "valence_top_at": "near k = (0.11, 0.11, 0.15)", "conduction_bottom_at": "zone-boundary point k = (0, 0, 0.5)", "least_direct_gap_eV": 4.22, "least_direct_gap_at": "near k = (0.14, 0.11, 0.31)", "band_gap_with_spin_orbit_eV": 4.17}, "ground_state": {"method": "r²SCAN+rVV10", "program": "dft", "energy_above_hull_meV_per_atom": 151, "band_gap_eV": 3.44, "magnetic_order": "none"}, "notes_on_the_results": {"notes": ["At their nearest, the two edges' k-points lie 0.27 Å⁻¹ apart.", "Spin–orbit coupling doesn't change the gap in r²SCAN on this structure, and so is taken not to change HSE06's."]}, "run_times": {"this_property": ["HSE06 single point with band energies (78 atoms, 8 k-points, bands at 6 k-points): 31 s on 32 vCPUs (Intel Xeon).", "r²SCAN single point, 2 runs (78 atoms): 9 s (12 k-points) and 74 s (60 k-points) on 16 vCPUs (Intel Xeon).", "r²SCAN single point with band energies, 3 runs (78 atoms, 12 k-points): from 16 s (bands at 15 k-points) to 57 s (bands at 87 k-points) on 16 vCPUs (Intel Xeon), summing to 1.8 min.", "r²SCAN+SOC single point with band energies (78 atoms, 12 k-points, with a search for the band edges over many further k-points): 2.2 min on 16 vCPUs (Intel Xeon).", "Together these used 1.7 vCPU-hours.", "Of these, the runs added for a study of the band edges with spin–orbit coupling (methods run: r²SCAN, r²SCAN+SOC) used 86 vCPU-minutes.", "A calculation may also rest on runs that weren't added for it."]}}